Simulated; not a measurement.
{"property": "capture of carriers at a defect's level", "host": "hexagonal La₂O₃", "formula": "La2O3", "space_group": "P-3m1", "defect": "C on a site of O", "symbol": "C_O", "level": "(+5/+4)", "method": "Every value is calculated by DFT, and not measured, in our plane-wave PAW DFT code. Each is under its method's name: the screened hybrid HSE06; DD-r²SCAN, which is r²SCAN with a share of 1/ε∞ = 0.225 of unscreened exact exchange; the middle-range hybrid HISS; or plain r²SCAN, whose gap is too narrow. The cell has 120 sites, on r²SCAN's lattice, with one mean-value k-point and smooth cutoffs centred on 510 eV (HSE06 and HISS) and 540 eV (DD-r²SCAN and r²SCAN). Each charge's start came from a search of many sites, shapes and spins in r²SCAN and HSE06, on an earlier build. HSE06 relaxed those starts. To find two states that a downhill path joins, one charge's structure is then given the other charge and relaxed. Each method relaxed both states at those spins, and followed each along the line through the minima, with closed shells kept unpolarised. Lower electronic states were searched for at both minima's structures, and not at the other points. The points take a looser SCF tolerance than the default, which moved a test's energy by under 0.2 meV. Where the carrier leaves its orbital on the defect, the difference of the two curves is extended as a straight line. Levels have Kumagai and Oba's correction (Phys. Rev. B 89, 195205), and count from that method's own band edges. The ions beyond the cell are added, as a second vibration that a point charge displaces, to the relaxation energies, Huang–Rhys factors, light, barriers and cross-sections. Cross-sections follow Alkauskas, Yan and Van de Walle (Phys. Rev. B 90, 075202), on each method's anharmonic curves. All take HSE06's electron–phonon coupling with the bands within 26 meV of the edge, uncorrected for the cell's charge, and a point charge's Sommerfeld factor at HSE06's harmonic mean mass. That analysis is by our own code. There is no spin–orbit coupling, dispersion term, vibrational entropy or narrowing of the gap by vibrations.", "lab_check": {"result": "This kind missed most of the marks that were set before it was compared with measurements. Only its levels passed. The figures are HSE06's, mostly for Si, Ge and GaN, and no gate oxide or silicon nitride was checked.", "levels": "Passed in HSE06 and DD-r²SCAN, and missed in the other two. 55 of 57 were found, and missed by 0.13 eV on average (10% of the gap), and by up to 0.67. DD-r²SCAN's missed by 0.13, HISS's by 0.18 and r²SCAN's by 0.28. Differences within a host missed by 0.14 eV, which is 90% of their mean size, though those over 0.2 eV had the right sign in 93% of pairs. The only three in oxides (Ga₂O₃ and ZnO) were all about 0.4 eV too shallow (34 to 71% of their depth). HSE06's gaps of GaN and AlN are 8% too narrow, and the other hybrids' 5 to 16% too wide. Oxides' gaps may be further off.", "relaxation_energies": "Missed. 20 were too large by 0.17 eV on average (53% of the measured mean), as an offset and not a factor, and the other hybrids' were larger still. In GaN about 0.07 eV of that comes from how the measured ones are defined. Changes within a host were good to 28%, and those over 0.1 eV had the right sign in 96% of pairs. Ten phonon energies were 37% too low, largely as they leave out the ions beyond the cell.", "light": "Missed. All 16 energies were too low, by 0.45 eV on average (17%; DD-r²SCAN's missed by 12% and HISS's by 11%) and by up to 1.3 in ZnO, though changes over 0.2 eV within a host all had the right sign. Ten widths in GaN were within 11% on average, but their order was unreliable.", "cross_sections": "Missed badly. 30 of 44 got a value. The 16 that release under three times their relaxation energy were off by a median factor of 10, and by up to 10⁵. The other 14 were off by a median factor of about 6,000, and by up to 10¹⁰ or more, nearly all too low, as were all 7 at attractive centres.", "barriers": "Missed. The cross-sections' own had a value for only 11, which missed by 0.02 eV on average, or as much as their size. Of the 16 classical barriers on the curves, 8 were under 0.1 eV, and the rest were 0.12 to 2.3 eV. So a high barrier or a small cross-section here doesn't show that the real capture is slow."}, "known_error": "A random sample, of 69 levels of 25 defects, was repeated in HSE06 in a cell about twice as large, at one k-point. In gaps over 2 eV the levels moved by 0.3% of the gap on average, the relaxation energies by 1.5% of their mean and the barriers by 5% of theirs. In narrower gaps those were 1.3%, 7% and 27%, the last mostly in a few cases. Cross-sections typically moved under twofold, but at worst by over 10⁵ (in Ge). By the later, fuller set of those repeats, about one in nine distances between the minima, and one in seven Huang–Rhys factors, moved by 10% or more. Searching 26 crossings in all coordinates changed their barriers by about 20% of their mean, and lowered 5 by over 0.1 eV. In a small cell, VASP's HSE06 repeated 172 sums of the two relaxation energies to 0.3% of their mean in the wider gaps, and to 0.5% in the narrower. In one more it ended in another electronic state, and was 55% higher. A barrier that rests on an extended curve is rough. Searching 61 defects again, with three times the random moves, found a lower state at 7 of their 183 stable charges (4%).", "definitions": "Q is the mass-weighted distance along the straight line from the higher charge's minimum (x = 0) to the lower's (x = 1). A charge's relaxation energy is its energy at the other's structure above its own minimum. Its phonon energy is from the cell's curvature along Q about that minimum, and its Huang–Rhys factor counts the phonons in its relaxation. A barrier on the curves is the least classical energy at which the two states meet, with the carrier at its band's edge. Tunnelling or a crossing off the line can make a real activation energy far lower, and a repulsive centre's field adds to it. Marcus's is (released − λ)²/4λ, for the mean relaxation energy λ, where the two are within twofold. A capture is inverted if it releases more than the final charge's relaxation energy. Light's energies are vertical ones, between the level and that band's edge. They're given where they lie in the gap and both charges keep the carrier on the defect, and don't show that it glows. A width is at half height, for a Gaussian. It takes one vibration along the line for all those in the cell, and so is narrower than they would give wherever soft and stiff ones both take part. A cross-section is for direct capture by many phonons alone, into one final structure, and is the coefficient over √(3kT/m), with the density-of-states mass. It leaves out capture through excited or hydrogen-like states, other vibrations, Auger capture and light, so a real one can be far larger. The carrier is taken to be in its band, though many oxides trap holes by themselves. A host's atom between the sites, with an empty site beside it, has sometimes just swung aside by about 1 Å, with its bonds whole. A small v is a vacancy.", "notes_with_values_in_HSE06_unless_they_name_another_method": ["In this host HSE06 traps a hole with no defect, about 0.29 eV from its band's edge. So a defect binds one only by as much as its level is deeper than that.", "Some of these results are doubtful; see the notes after them."], "band_gap_eV": {"HSE06": 5.24, "DD-r²SCAN": 6.03, "HISS": 5.89, "r²SCAN": 4.23}, "level_above_valence_band_eV": {"HSE06": 2.48, "DD-r²SCAN": 3.01, "HISS": 3.02, "r²SCAN": 1.76}, "distance_between_the_minima_u½Å": {"HSE06": 2.78, "DD-r²SCAN": 2.76, "HISS": 2.82, "r²SCAN": 2.65}, "longest_move_of_an_atom_Å": {"HSE06": 0.24, "DD-r²SCAN": 0.24, "HISS": 0.24, "r²SCAN": 0.24}, "part_of_each_relaxation_energy_from_ions_beyond_the_cell_eV": 0.31, "states": [{"charge": 5, "net_spin_μB": 1, "structure_in_HSE06": "One O lies between the sites, with 1 C at 1.35 Å, 2 O at 2.27 Å and 3 La at 2.45 to 2.53 Å. One O lies between the sites, with 1 C at 1.34 Å, 2 O at 2.27 Å and 3 La at 2.45 to 2.53 Å. One C lies 0.40 Å from a 6-fold site of O, with 3 O at 1.34 to 1.35 Å and 6 La at 2.89 to 3.09 Å. One O lies between the sites, with 1 C at 1.34 Å, 2 O at 2.27 Å and 3 La at 2.45 to 2.53 Å. A 4-fold site of O is empty, 3.46 Å from the O, 3.46 Å from the O and 2.88 Å from the C. A 4-fold site of O is empty, 1.75 Å from the O, 3.47 Å from the O and 2.88 Å from the C. A 4-fold site of O is empty, 3.46 Å from the O, 1.75 Å from the O and 2.88 Å from the C.", "relaxation_energy_eV": {"HSE06": 1.66, "DD-r²SCAN": 1.71, "HISS": 1.77, "r²SCAN": 1.56}, "phonon_energy_meV": {"HSE06": 37, "DD-r²SCAN": 38, "HISS": 38, "r²SCAN": 37}, "Huang_Rhys_factor": {"HSE06": 42.0, "DD-r²SCAN": 42.0, "HISS": 44.0, "r²SCAN": 39.0}}, {"charge": 4, "net_spin_μB": 0, "structure_in_HSE06": "One O lies between the sites, with 1 C at 1.43 Å, 2 O at 2.29 Å and 3 La at 2.41 to 2.45 Å. One O lies between the sites, with 1 C at 1.43 Å, 2 O at 2.29 Å and 3 La at 2.40 to 2.46 Å. One C lies on a 6-fold site of O, with 3 O at 1.43 Å and 6 La at 2.83 to 2.93 Å. One O lies between the sites, with 1 C at 1.43 Å, 2 O at 2.29 Å and 3 La at 2.40 to 2.46 Å. A 4-fold site of O is empty, 3.48 Å from the O, 3.48 Å from the O and 3.03 Å from the C. A 4-fold site of O is empty, 1.77 Å from the O, 3.49 Å from the O and 3.04 Å from the C. A 4-fold site of O is empty, 3.48 Å from the O, 1.75 Å from the O and 3.03 Å from the C.", "relaxation_energy_eV": {"HSE06": 1.46, "DD-r²SCAN": 1.51, "HISS": 1.58, "r²SCAN": 1.34}, "phonon_energy_meV": {"HSE06": 39, "DD-r²SCAN": 40, "HISS": 40, "r²SCAN": 39}, "Huang_Rhys_factor": {"HSE06": 35.0, "DD-r²SCAN": 35.0, "HISS": 37.0, "r²SCAN": 31.0}}], "electron_capture": {"reaction": "C_O(+5) + e⁻ → C_O(+4)", "centre": "attractive", "energy_released_eV": {"HSE06": 2.76, "DD-r²SCAN": 3.02, "HISS": 2.87, "r²SCAN": 2.46}, "Marcus's_barrier_eV": {"HSE06": 0.23, "DD-r²SCAN": 0.31, "HISS": 0.21, "r²SCAN": 0.18}, "emitted_light_eV": {"HSE06": 1.29, "DD-r²SCAN": 1.51, "HISS": 1.29, "r²SCAN": 1.12}, "its_width_at_0_K_eV": {"HSE06": 0.52, "DD-r²SCAN": 0.53, "HISS": 0.54, "r²SCAN": 0.49}, "absorbed_light_that_frees_the_carrier_eV": {"HSE06": 4.41, "DD-r²SCAN": 4.74, "HISS": 4.64, "r²SCAN": 4.02}, "doubts_on_the_cross_section": "An attractive centre often captures much faster through its hydrogen-like states.", "direct_multiphonon_cross_section_at_300_K_cm²": {"HSE06": 9.7e-18, "DD-r²SCAN": 2.8e-19, "HISS": 2.1e-17, "r²SCAN": 7.9e-17}, "its_range_among_the_hybrids_in_decades": 1.9, "in_HSE06": {"coupling_eV_per_u½Å": 0.036, "coupling_taken_at": "C_O(+4)", "Sommerfeld_factor_at_300_K": 32.0, "coefficient_at_300_K_cm³_per_s": 1.1e-10, "cross_section_cm²": {"150 K": 2.6e-18, "450 K": 4.7e-17}, "its_activation_energy_near_300_K_eV": 0.09}}, "hole_capture": {"reaction": "C_O(+4) + h⁺ → C_O(+5)", "centre": "repulsive", "energy_released_eV": {"HSE06": 2.48, "DD-r²SCAN": 3.01, "HISS": 3.02, "r²SCAN": 1.76}, "barrier_rests_on_an_extended_curve_in": "DD-r²SCAN and r²SCAN", "barrier_on_the_curves_eV": {"r²SCAN": 0.01}, "Marcus's_barrier_eV": {"HSE06": 0.14, "DD-r²SCAN": 0.3, "HISS": 0.27, "r²SCAN": 0.02}, "emitted_light_eV": {"HSE06": 0.82, "DD-r²SCAN": 1.29, "HISS": 1.25, "r²SCAN": 0.21}, "its_width_at_0_K_eV": {"HSE06": 0.63, "DD-r²SCAN": 0.65, "HISS": 0.65}, "absorbed_light_that_frees_the_carrier_eV": {"HSE06": 3.95, "DD-r²SCAN": 4.52, "HISS": 4.6, "r²SCAN": 3.1}, "no_cross_section": "No usable electron–phonon coupling was obtained."}, "agreement_between_methods": {"the_level_lies": {"in the gap's lower half": "HSE06, DD-r²SCAN and r²SCAN", "in the gap's upper half": "HISS"}, "the_lower_barrier_on_the_curves_is": {"the hole's": "HSE06, DD-r²SCAN, HISS and r²SCAN"}, "the_electron's_capture_is": {"inverted": "HSE06, DD-r²SCAN, HISS and r²SCAN"}, "the_hole's_capture_is": {"inverted": "HSE06, DD-r²SCAN, HISS and r²SCAN"}, "range_of_λ_among_the_hybrids_as_percent_of_its_mean": 7}, "atoms_in_HSE06": {"orbital_that_takes_the_carrier": "By Löwdin's projections at x = 0.5 and one k-point, which can make like atoms differ, it has 39% on C1 (mostly p), 8% on O3 (mostly p), 8% on O1 (mostly p), 8% on O2 (mostly p), 7% on La5 (mostly d) and 6% on La9 (mostly d), and 2% on the half of the atoms that is furthest from the defect.", "bonds_and_near_distances_that_change_most_Å_from_+5_to_+4": ["La9–C1 3.093 → 2.862", "La8–C1 3.093 → 2.862", "La5–C1 3.048 → 2.828", "O2–C1 1.345 → 1.428", "C1–O1 1.344 → 1.426", "O3–C1 1.344 → 1.425"], "columns": "atom | place at x = 0, in Å from the defect's middle | move to x = 1, in Å | moments at x = 0 and 1, in μB | Bader charges likewise", "nearest_atoms": ["C1 | 0.00 0.00 0.89 | 0.00 -0.01 0.24 | 0.40 0.00 | 1.68 1.01", "O1 | 1.13 -0.66 0.58 | 0.01 -0.01 0.01 | 0.11 0.00 | -1.32 -1.30", "O2 | 0.00 1.31 0.58 | 0.00 0.01 0.02 | 0.11 0.00 | -1.32 -1.30", "O3 | -1.13 -0.66 0.58 | -0.01 -0.01 0.01 | 0.11 0.00 | -1.32 -1.30", "La1 | 2.35 1.34 -0.12 | -0.05 -0.03 0.00 | 0.02 0.00 | 2.12 2.12", "La2 | -2.35 1.34 -0.12 | 0.05 -0.03 0.00 | 0.02 0.00 | 2.12 2.12", "La3 | 0.00 -2.71 -0.12 | 0.00 0.05 -0.01 | 0.02 0.00 | 2.12 2.12", "La4 | 0.00 4.66 -0.10 | 0.00 -0.02 0.01 | 0.00 0.00 | 2.14 2.13", "La5 | 0.00 2.27 2.92 | 0.00 -0.07 -0.02 | 0.05 0.00 | 2.14 2.13", "La6 | -4.05 -2.34 -0.11 | 0.01 0.01 0.01 | 0.00 0.00 | 2.13 2.13", "La7 | 4.05 -2.34 -0.11 | -0.01 0.01 0.01 | 0.00 0.00 | 2.13 2.13", "La8 | 2.03 -1.21 2.89 | -0.07 0.04 -0.02 | 0.04 0.00 | 2.15 2.14", "La9 | -2.03 -1.21 2.89 | 0.07 0.04 -0.02 | 0.04 0.00 | 2.15 2.14", "O4 | 0.00 4.29 -2.43 | 0.00 -0.02 0.01 | 0.00 0.00 | -1.40 -1.40"]}, "curves_in_HSE06": {"columns": "x | Q in u½Å | the cell's energy in eV above its own minimum, of C_O(+5) | of C_O(+4). Brackets mark a point that the curve leaves out, as one charge's electrons are changing their state there or before it, and a dash one that wasn't obtained.", "points": ["-2.37 | -6.61 | 3.108 | –", "-1.25 | -3.47 | 1.219 | (3.453)", "-0.73 | -2.03 | 0.547 | 2.601", "-0.33 | -0.91 | 0.125 | 1.819", "0.00 | 0.00 | 0.000 | 1.155", "0.25 | 0.70 | 0.081 | 0.695", "0.50 | 1.39 | 0.330 | 0.325", "0.75 | 2.09 | 0.753 | 0.084", "1.00 | 2.78 | 1.350 | 0.000", "1.32 | 3.69 | 2.360 | 0.150", "1.65 | 4.58 | (3.438) | 0.605", "1.98 | 5.50 | – | 1.400", "2.33 | 6.48 | – | 2.595"]}, "host_crystal": {"primitive_cell_Å": ["3.9352 0.0000 0.0000", "-1.9676 3.4080 0.0000", "0.0000 0.0000 6.1270"], "supercell_matrix": [[2, 4, 0], [2, -2, 0], [-1, -2, -2]], "nearest_image_Å": 13.6, "means_over_directions_in_r²SCAN": {"optical_permittivity": 4.45, "static_permittivity": 26.2, "mean_longitudinal_optical_phonon_meV": 64}, "masses_of_one_band_and_valley_in_HSE06": {"electron": {"density_of_states": 1.0, "harmonic_mean": 1.0}, "hole": {"density_of_states": 2.3, "harmonic_mean": 1.9}}}, "notes_on_the_results": {"notes_with_values_in_HSE06_unless_they_name_another_method": ["C_O(+5) is never the lowest charge (a negative U), by at least 0.96 eV: +6 and +4 are equal at 2.43 eV from the valence band's edge.", "This C_O(+4) lies 1.01 eV above the lowest that was found at that charge, and so is metastable. The level between the two charges' lowest states is at 1.47 eV from the valence band's edge.", "In HSE06, DD-r²SCAN, HISS and r²SCAN the charge correction of C_O(+5) is large or fits poorly, so the level is less sure."]}, "run_times": ["HSE06 relaxation and search for lower electronic states in our DFT code, 4 runs (120 atoms): 21 to 32 s each on one H100.", "HSE06 in our DFT code: both charges' relaxations, the points of both curves, and the searches for lower electronic states (120 atoms): 153 s on one H100.", "HSE06 relaxation of the perfect supercell, and band edges in the primitive cell, in our DFT code (120 atoms): 19 s on one H200.", "HSE06 electron–phonon couplings with the band edges in our DFT code (120 atoms): 183 s on one H100.", "DD-r²SCAN in our DFT code: both charges' relaxations, the points of both curves, and the searches for lower electronic states (120 atoms): 212 s on one H100.", "DD-r²SCAN relaxation of the perfect supercell, and band edges in the primitive cell, in our DFT code (120 atoms): 19 s on one H200.", "HISS in our DFT code: both charges' relaxations, the points of both curves, and the searches for lower electronic states (120 atoms): 207 s on one H100.", "HISS relaxation of the perfect supercell, and band edges in the primitive cell, in our DFT code (120 atoms): 31 s on one H200.", "r²SCAN in our DFT code: both charges' relaxations, the points of both curves, and the searches for lower electronic states (120 atoms): 883 s on 32 vCPUs (AMD EPYC 9755).", "r²SCAN relaxation of the perfect supercell, and band edges in the primitive cell, in our DFT code (120 atoms): 18 s on 32 vCPUs (AMD EPYC)."]}